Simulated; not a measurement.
{"formula": "CsPCl4", "space_group": "C2/m", "property": "refractive index and optical absorption", "method": {"name": "r²SCAN+rVV10 by independent particles, moved to HSE06's gap, without excitons, local fields, phonons or spin–orbit coupling", "program": "dft", "known_error": "In our tests on 54 crystals with direct gaps over 1.2 eV, it missed the refractive index measured below the gap by 3% on average, while Abbe numbers were about a quarter too high, and absorption near the edge was often only half the measured."}, "notes": ["Local fields would lower the index and the absorption most for light polarised perpendicular to its layers. In our tests on four layered semiconductors, that index less the one within the layers was 0.2 to 0.6 too high, so a large birefringence may be half the real one, and a small one many times too small or of the wrong sign.", "The onsets rest on HSE06's gap, which is too narrow in such halides, and leave out excitons, which lower a real edge and so take back part of that error. In our tests on five, that gap lay from 1.5 eV under the measured edge of absorption to 0.3 above it.", "Coordinates of k are in the reciprocal axes of the conventional cell.", "The remaining notes are on the crystal's structure and ground state.", "The gap of a halide in r²SCAN+rVV10 is typically 25 to 35% too narrow, by our tests."], "caution": "The crystal's structure or ground state is in some doubt; see the notes after the results.", "structure": {"cell": {"a": 9.746, "b": 7.841, "c": 11.063, "beta": 109.75}, "sites": [["Cs", "4i", 0.1708, 0, 0.8637], ["P", "4i", 0.4702, 0, 0.7592], ["Cl", "4g", 0, 0.2659, 0], ["Cl", "4i", 0.307, 0, 0.2014], ["Cl", "8j", 0.0865, 0.2967, 0.3721]], "relaxed_in": "r²SCAN+rVV10", "starting_structure": "a calculated one from the Alexandria database"}, "values": {"refractive_index_at_long_wavelengths": 1.75, "electronic_permittivity": 3.06, "refractive_index_at_589_nm": 1.79, "refractive_index_at_589_nm_by_polarisation": {"at 18° from a": 1.73, "along b": 1.82, "at 38° from c": 1.82}, "birefringence_at_long_wavelengths": 0.075, "birefringence_at_589_nm": 0.089, "abbe_number": 24, "onset_of_direct_absorption_at_1_per_μm_eV": 4.61, "onset_above_band_gap_eV": 0.14, "onset_of_direct_absorption_at_10_per_μm_eV": 4.67, "direct_absorption_at_589_nm_per_μm": 0, "efficiency_of_an_ideal_solar_cell_0.5_μm_thick_by_direct_absorption_percent": 0.0}, "ground_state": {"method": "r²SCAN+rVV10", "program": "dft", "energy_above_hull_meV_per_atom": 65, "magnetic_order": "none"}, "notes_on_the_results": {"notes": ["Every transition is moved up by 0.81 eV, which makes the least direct gap 4.61 eV, as in HSE06. The band gap in HSE06 is 4.46 eV, and without phonons nothing is absorbed between the two.", "The transition across r²SCAN+rVV10's least direct gap, at a point near k = (0.19, 0, −0.05), is weak: its Kane energy 2|p|²/m is 0.74 eV, as a mean over polarisations. The first transition at that point whose mean Kane energy is 1 eV or more lies 1.07 eV higher. But absorption is strong just above that gap, so the transition across the least direct gap doesn't describe the edge.", "The polarisations' onsets lie close together: their spread, from where one reaches 1 per μm to where all do, is 0.06 eV.", "Up to 12 eV, the mean ε₂, smoothed by 0.1 eV, has peaks of 4.0 at 5.2 eV, 1.7 at 7.1 eV, 2.6 at 9.1 eV and 7.5 at 10.2 eV.", "The remaining notes are on the crystal's structure and ground state.", "The crystal's relaxation moved far from the starting structure."]}, "run_times": {"this_property": ["HSE06 single point with band energies (12 atoms, 16 k-points, bands at 5 k-points): 11 s on 16 vCPUs (AMD EPYC).", "r²SCAN+rVV10 single point with independent-particle optics (12 atoms, 48 k-points, 24-point k-mesh for the optics, 111 bands, k·p interpolation between the k-points): 48 s on 4 vCPUs (AMD EPYC).", "r²SCAN+rVV10 single point with independent-particle optics (12 atoms, 48 k-points, 1 k-point for the optics, 33 empty bands): 48 s on 4 vCPUs (Intel Xeon).", "Together these used 9.3 vCPU-minutes."]}}